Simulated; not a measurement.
{"formula": "TiCu4ZnGa2", "space_group": "P4/mmm", "property": "Bader charges", "method": {"name": "r²SCAN, with Bader's analysis of the density", "program": "our DFT code", "known_error": "In our tests on over 100 crystals, our DFT code's and VASP's mean charges of an element differed by 0.01 e in the median, and by about 0.3 e at most, in perchlorates, where our DFT code's match a calculation with all the electrons."}, "notes": ["Sites are numbered by element in the order of the structure's list, and are given only where an element's atoms differ by 0.05 e or more.", "A Bader charge is not an oxidation state: in a salt it's usually smaller, and in an alloy it also counts how the atoms share the space.", "Our own script averages the atoms' charges, and gives any maximum of the density on a bond between two like atoms of a non-metal or metalloid to those atoms.", "Electrons between the atoms, as in an electride, count as an atom's unless the density has a maximum there."], "values": {"mean_charges_e": {"Ti": 1.33, "Cu": -0.35, "Zn": 0.25, "Ga": -0.08}, "charges_of_unlike_sites_e": {"Ga1": 0.05, "Ga2": -0.2}, "mean_basin_volumes_Å3": {"Ti": 10.3, "Cu": 13.4, "Zn": 11.9, "Ga": 14.5}}, "structure": {"cell": {"a": 3.968, "c": 6.665}, "sites": [["Ti", "1a", 0, 0, 0], ["Cu", "4i", 0, 0.5, 0.2614], ["Zn", "1d", 0.5, 0.5, 0.5], ["Ga", "1b", 0, 0, 0.5], ["Ga", "1c", 0.5, 0.5, 0]], "relaxed_in": "r²SCAN", "starting_structure": "a calculated one from the Open Quantum Materials Database"}, "ground_state": {"method": "r²SCAN", "program": "our DFT code", "energy_above_hull_meV_per_atom": 72, "magnetic_order": "none"}, "run_times": {"this_property": ["Our DFT code, r²SCAN single point with Bader charges (8 atoms, 810 k-points): 38 s on 4 vCPUs (Intel Xeon)."]}}